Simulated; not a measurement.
{"formula": "Li6SeBr2Cl2", "space_group": "C2/m", "property": "spin–orbit splittings at the band edges", "method": {"name": "r²SCAN with spin–orbit coupling", "program": "dft", "known_error": "In our tests on 11 semiconductors with no atom heavier than tellurium, r²SCAN's split-off energies were typically 5% under the measured ones (in Carrier and Wei, arXiv:cond-mat/0403409), while its gaps are usually too narrow, and its spin splittings have had only one test against measurement (Sakano et al., arXiv:1205.3005)."}, "notes": ["The bands, and so the gap, were made self-consistent with spin–orbit coupling, with no atom moved.", "The crystal has an inversion, which with time reversal keeps every level twofold, so no band's spins are split.", "Coordinates of k are in the reciprocal axes of the conventional cell.", "The remaining notes are on the crystal's structure and ground state.", "The gap in r²SCAN is typically 20 to 30% too narrow, by our tests."], "structure": {"cell": {"a": 7.57, "b": 10.932, "c": 7.184, "beta": 120.51}, "sites": [["Li", "4i", 0.2455, 0, 0.8697], ["Li", "8j", 0.1553, 0.1837, 0.2448], ["Se", "2a", 0, 0, 0], ["Br", "4h", 0, 0.1997, 0.5], ["Cl", "4g", 0, 0.3451, 0]], "relaxed_in": "r²SCAN", "starting_structure": "a calculated one from the Alexandria database"}, "values": {"r²SCAN_gap_without_the_coupling_eV": 4.15, "r²SCAN_gap_with_the_coupling_eV": 4.12, "valence_top_at": "zone-boundary point k = (0, 1, 0.5)", "conduction_bottom_at": "Γ", "valence_spin_splitting_meV": 0, "valence_spin_splitting_coefficient_α_eV_Å": 0, "conduction_spin_splitting_meV": 0, "conduction_spin_splitting_coefficient_α_eV_Å": 0}, "ground_state": {"method": "r²SCAN", "program": "dft", "energy_above_hull_meV_per_atom": 74, "magnetic_order": "none"}, "notes_on_the_results": {"notes": ["Without the coupling, the valence edge at the zone-boundary point k = (0, 1, 0) has three levels within 301 meV. With it, the second pair of levels there lies 197 meV lower than the first, and the third 439 meV lower. The closest fit to one threefold level has a split-off energy of 274 meV. That doesn't count as a value, since levels so far apart may be unrelated, and fit by chance.", "Without the coupling, the conduction edge isn't a threefold level that lies clear of the other bands, so it gets no split-off energy."]}, "run_times": {"this_property": ["r²SCAN+SOC single point with band energies (11 atoms, 36 k-points, with a search for the band edges over many further k-points): 18 s on 16 vCPUs (Intel Xeon)."]}}